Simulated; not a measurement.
{"formula": "SrMgZn3", "space_group": "P4_2/mmc", "property": "electric field gradients and quadrupole couplings", "method": {"name": "r²SCAN", "program": "dft", "known_error": "In our tests on 74 crystals, 83 quadrupole couplings of various elements lay typically 10% from the measured ones, and within 25% four times in five, though small ones can be far off."}, "notes": ["The gradients are for atoms at rest. Vzz is the tensor's principal value of largest size. A coupling is the size of eQVzz/h, for the isotope's tabulated quadrupole moment Q (Stone, IAEA, INDC(NDS)-0833, 2021). A site's number counts its element's sites in the structure's order."], "caution": "Some of these results are doubtful; see the notes after them.", "values": {"sites": {"Sr": {"Vzz_1e21_V_per_m2": 1.67, "asymmetry": 0.0, "isotope": "87Sr", "quadrupole_coupling_size_MHz": 12.3, "highest_NQR_line_MHz": 2.05}, "Mg": {"Vzz_1e21_V_per_m2": 1.49, "asymmetry": 0.06, "isotope": "25Mg", "quadrupole_coupling_size_MHz": 7.16, "highest_NQR_line_MHz": 2.15}, "Zn1": {"Vzz_1e21_V_per_m2": 3.9, "asymmetry": 0.07, "Vzz_axis": "at right angles to c", "isotope": "67Zn", "quadrupole_coupling_size_MHz": 11.5, "highest_NQR_line_MHz": 3.45}, "Zn2": {"Vzz_1e21_V_per_m2": -1.49, "asymmetry": 0.42, "Vzz_axis": "along c (towards a neighbouring Zn)", "isotope": "67Zn", "quadrupole_coupling_size_MHz": 4.39, "highest_NQR_line_MHz": 1.28}}}, "structure": {"cell": {"a": 4.32, "c": 11.687}, "sites": [["Sr", "2e", 0, 0, 0.25], ["Mg", "2c", 0, 0.5, 0], ["Zn", "2d", 0, 0.5, 0.5], ["Zn", "4h", 0.5, 0.5, 0.1391]], "relaxed_in": "r²SCAN", "starting_structure": "a calculated one from the Alexandria database"}, "ground_state": {"method": "r²SCAN", "program": "dft", "energy_above_hull_meV_per_atom": 35, "magnetic_order": "none"}, "notes_on_the_results": {"notes": ["At Zn2, a coarser mesh of k-points changes the gradient by 8%.", "At Sr and Mg, a coarser mesh of k-points may change the gradient by up to a quarter, or by 0.04 × 10²¹ V/m² where it is small."]}, "run_times": {"this_property": ["r²SCAN single point with electric field gradients, 2 runs (10 atoms): 9 s (864 k-points) and 16 s (1,960 k-points) on 16 vCPUs (AMD EPYC)."]}}